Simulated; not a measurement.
{"formula": "Ti4GeBi2", "space_group": "I4/mcm", "property": "electric field gradients and quadrupole couplings", "method": {"name": "r²SCAN", "program": "dft", "known_error": "In our tests on 74 crystals, none a known magnet or with a U, 83 quadrupole couplings lay typically 10% from the measured ones, but small ones can be far off, and in four salts with nearly degenerate d orbitals Fe's Mössbauer splittings were mostly 1.6 to 3 times too large."}, "notes": ["The gradients are for atoms at rest. Vzz is the tensor's principal value of largest size. A coupling is the size of eQVzz/h, for the isotope's tabulated quadrupole moment Q (Stone, IAEA, INDC(NDS)-0833, 2021, and for Bi arXiv:2503.19488). The gradients are calculated with harder PAW data than usual, which can change the gradients at elements other than Bi by about a tenth.", "Spin–orbit coupling is left out, which can move the gradients at and beside Bi. In our tests it moved some heavy elements' by next to nothing, and Bi's in Bi₂Se₃ by over half.", "The gradients are those of the magnetic state, whose order, uneven filling of the orbitals or slight distortion can give a site a gradient or an asymmetry that the structure's symmetry forbids. Where it makes a site's atoms differ, the largest is given. An NQR line leaves out the hyperfine field of that order, which would split it.", "The remaining notes are on the crystal's structure and ground state.", "r²SCAN can give a metal moments that are too large, or that the real one lacks, and can choose the wrong order."], "caution": "Some of these results are doubtful; see the notes after them.", "values": {"sites": {"Ti": {"Vzz_1e21_V_per_m2": 1.85, "asymmetry": 0.16, "isotope": "49Ti", "quadrupole_coupling_size_MHz": 11.1, "highest_NQR_line_MHz": 2.36}, "Ge": {"Vzz_1e21_V_per_m2": 10.8, "asymmetry": 0.0, "isotope": "73Ge", "quadrupole_coupling_size_MHz": 51.3, "highest_NQR_line_MHz": 8.55}, "Bi": {"Vzz_1e21_V_per_m2": -11.6, "asymmetry": 0.6, "Vzz_axis": "at right angles to c (towards a neighbouring Ti)", "isotope": "209Bi", "quadrupole_coupling_size_MHz": 118, "highest_NQR_line_MHz": 19.1}}}, "structure": {"cell": {"a": 10.535, "c": 5.017}, "sites": [["Ti", "16k", 0.0852, 0.2031, 0], ["Ge", "4a", 0, 0, 0.25], ["Bi", "8h", 0.1406, 0.6406, 0]], "relaxed_in": "r²SCAN", "starting_structure": "a guess, made by putting other elements into another crystal's structure, and relaxing or resizing it with learned potentials"}, "ground_state": {"method": "r²SCAN", "program": "dft", "energy_above_hull_meV_per_atom": 16, "magnetic_order": "antiferromagnetic", "kind_of_order_is_decided_in_this_method": false}, "notes_on_the_results": {"notes": ["By Löwdin's projections, Bi's p orbital along the axis of Vzz holds 1.27 electrons, and the two across it 1.26 each on average. These counts move charge from anions to cations, so they compare only between sites with like neighbours, and to about 0.03 electron. In our tests an imbalance of under 0.2 electron followed the gradient poorly.", "At Ti and Ge, a coarser mesh of k-points may change the gradient by up to a quarter, or by 0.04 × 10²¹ V/m² where it is small.", "The remaining notes are on the crystal's structure and ground state.", "The magnetic order is undecided, since the lowest states are too close to rank with confidence."]}, "run_times": {"this_property": ["r²SCAN single point with electric field gradients, 2 runs (28 atoms, spin-polarised, 800 eV cutoff): 98 s (90 k-points) and 2.6 min (180 k-points) on 16 vCPUs (AMD EPYC).", "r²SCAN single point (28 atoms, 160 k-points, spin-polarised): 76 s on 16 vCPUs (AMD EPYC).", "Together these used 88 vCPU-minutes."]}}